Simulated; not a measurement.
{"material": "amorphous SiO₂/largely crystalline HfO₂ with an oxide layer of 75% Ce and 25% Al", "family": "dipole layers between amorphous silica and largely crystalline hafnia", "design": {"dopant": "Al", "codopant": "Ce", "share": 75}, "added_cations_1e14_per_cm2": {"Al": 1.81, "Ce": 5.44}, "method": "Learned potentials made this structure. NEP89 quenched the two films, and PET-MAD relaxed them, and then, with every mass set to 25 u, melted the middle of the stack at 5000 K, held it at 3200 K for 4.5 ps, cooled it to 1400 K in 9 ps and then to 100 K, and relaxed it. r²SCAN at 500 eV (PAW, Γ point, dipole correction) then relaxed it for up to 12 steps, towards 0.12 eV/Å. Atoms tagged 0 stayed where the potentials put them, and those tagged 2 moved as one body. The undoped stacks' and crystalline oxides' values were calculated beforehand in the DFT code, with the same PAW files. A threshold shift is the vacuum step of a blank, which is the same stack with a layer of HfO₂, less this stack's.", "check_against_measurements": "This method missed its check: for six elements, differences between mean shifts were 0.32 V off, where 0.25 was allowed and predicting no change gives 0.44. That supports a large change's direction, and not its size. The other quantities are unchecked. Measured with Al alone, in other stacks: +40 mV for each 10¹⁴/cm² (Suarez-Segovia et al., IEEE Electron Device Letters), and +0.12 V for 0.56 nm of its oxide (Zheng et al., IEEE Transactions on Electron Devices, 2022). No measured shift was compared for Ce.", "limits": "There is no silicon channel, gate metal or fixed charge, and the layer was put at the interface by hand. The potentials have no explicit long-range electrostatics. PET-MAD's energies favour large dipoles more than r²SCAN's do, so it probably exaggerates differences between layers. The slab's free faces can set its gap. The melt's height is fixed by an assumed volume for each oxide, which the added thickness mostly repeats.", "note": "This is one small glass. Its step scatters from glass to glass by 0.6 to 1.2 V, depending on the layer, so only the mean of many is a prediction. A state's shares are as the DFT code divides it among the atoms, and another division would give other shares.", "zero_of_the_shifts": "The blank only adds HfO₂ to HfO₂, which should shift nothing, yet its vacuum step lies 0.26 ± 0.05 V from that of the stack with no layer, for an unknown cause. So the zero of these shifts is unsure by about that much, and those from the blank were mostly more negative than the measured ones.", "threshold_shift_of_all_cells_V": {"mean": -0.369, "standard_error": 0.062, "cells": 121, "mean_from_the_stack_with_no_layer": -0.102}, "r2SCAN": {"vacuum_step_hafnia_less_silica_eV": -1.516, "slab_gap_eV": 0.859, "highest_filled_state_shares": {"O": 0.95, "Si": 0.0, "Hf": 0.04, "Ce": 0.01, "Al": 0.0}, "lowest_empty_state_shares": {"O": 0.03, "Si": 0.0, "Hf": 0.0, "Ce": 0.97, "Al": 0.0}, "threshold_shift_V": 0.054, "largest_force_left_eV_per_angstrom": 0.118, "dopants": {"Al": {"effective_coordination_number": 3.93, "oxygen_bond_angstrom": 1.758, "share_of_its_oxygens_on_Si": 0.62, "share_of_its_oxygens_on_Hf": 0.12}, "Ce": {"effective_coordination_number": 4.67, "oxygen_bond_angstrom": 2.218, "share_of_its_oxygens_on_Si": 0.35, "share_of_its_oxygens_on_Hf": 0.57}}, "Si_O_Si_bridges": 40, "oxygens_on_one_Si": 16, "O_O_bonds": 0}, "structure_from_the_learned_potentials": {"cell_angstrom": [10.5, 10.5, 29.0], "elements": "O Si O O O O O O O O O O O Si Si Si O O Si Si O O O O Si Si O Si Si O Si O Si O O O O Si O Si Si O O O Si O O O O O Si O O O O O O O Si O Si O Si O O Si Si Si Si O O O Hf O O Hf Hf O O O O O O O O O O O O Hf O O O Hf O Hf O O O O O O Hf O Hf O O Hf Hf Hf O O Hf O O O Hf Hf O O O O Hf O Hf Hf O Hf O Hf O Hf O O Hf Hf O O O Hf O O O Hf O O O O Ce Ce O O Al Ce O Ce O O O Al O Ce O O Ce O O", "tags": "01100111000100001100110111110001100100111000001010010110000111100011001111121122222111212221111211212221112211212222112211212122112221122211121211111111111111111111111", "positions_angstrom": [[9.02, 7.674, 5.942], [6.619, 7.391, 11.294], [0.648, 0.937, 20.014], [6.569, 7.898, 8.552], [5.704, 0.952, 7.594], [3.443, 0.857, 16.326], [5.473, 8.578, 11.349], [2.625, 1.285, 10.045], [7.184, 9.766, 6.004], [5.627, 4.313, 5.376], [6.888, 3.154, 7.261], [9.32, 6.11, 11.894], [9.786, 10.264, 5.902], [10.114, 6.482, 6.28], [3.222, 9.884, 6.222], [6.782, 3.162, 5.633], [6.86, 6.862, 12.764], [9.446, 3.55, 12.505], [4.653, 4.762, 6.642], [9.652, 3.538, 5.917], [5.854, 6.276, 10.341], [5.106, 0.697, 11.317], [3.261, 10.345, 7.774], [5.767, 2.927, 9.611], [3.934, 8.297, 11.8], [1.95, 7.799, 9.644], [1.744, 9.396, 9.535], [1.085, 5.311, 14.414], [9.175, 4.836, 8.539], [6.327, 1.685, 5.142], [5.993, 0.391, 6.07], [7.153, 10.32, 9.828], [1.918, 0.85, 16.843], [0.166, 2.249, 5.775], [3.303, 5.57, 6.217], [2.922, 1.603, 13.067], [5.41, 5.811, 7.608], [2.508, 6.942, 6.634], [7.447, 1.092, 16.531], [6.344, 3.185, 11.123], [7.656, 8.911, 9.225], [2.224, 7.022, 8.227], [3.272, 8.268, 6.142], [9.987, 6.098, 7.872], [8.67, 9.215, 6.433], [1.891, 0.118, 5.601], [7.965, 8.007, 10.568], [4.352, 3.371, 7.478], [5.142, 3.439, 12.182], [10.084, 5.055, 5.47], [0.534, 0.724, 6.304], [9.713, 4.345, 9.98], [1.067, 7.062, 5.923], [1.062, 6.178, 13.051], [3.125, 9.648, 12.243], [8.748, 9.251, 8.054], [8.274, 3.358, 5.061], [9.363, 3.619, 7.5], [5.638, 2.512, 8.067], [7.375, 4.424, 11.256], [6.674, 0.42, 11.272], [3.226, 7.497, 10.612], [8.961, 4.619, 11.395], [4.597, 10.316, 5.502], [0.81, 0.624, 7.934], [6.348, 6.304, 8.808], [0.149, 7.039, 11.979], [9.113, 3.346, 14.067], [2.168, 0.381, 8.824], [7.698, 5.417, 8.803], [5.439, 0.607, 14.809], [0.728, 7.097, 10.46], [9.463, 6.026, 16.66], [9.339, 1.758, 14.383], [4.164, 6.129, 19.852], [2.019, 0.837, 23.506], [1.938, 9.84, 19.782], [4.07, 7.541, 13.247], [3.768, 7.236, 23.938], [3.768, 10.043, 23.879], [7.267, 10.045, 23.887], [7.27, 1.986, 23.937], [3.769, 4.793, 23.884], [7.403, 8.404, 20.258], [5.407, 2.345, 18.672], [5.703, 5.308, 17.861], [9.009, 4.84, 21.93], [2.042, 4.523, 18.709], [9.018, 7.561, 22.123], [9.018, 0.839, 23.509], [5.517, 10.088, 21.925], [8.396, 6.189, 18.5], [5.916, 8.486, 14.878], [5.276, 0.481, 19.93], [10.439, 6.175, 19.935], [2.019, 6.088, 23.511], [9.542, 4.2, 17.469], [1.838, 9.034, 15.041], [9.008, 10.089, 21.925], [3.227, 0.976, 19.7], [7.267, 4.796, 23.892], [5.518, 4.84, 21.93], [5.52, 0.838, 23.51], [5.217, 3.113, 15.949], [5.378, 4.304, 19.577], [9.397, 9.463, 14.927], [3.769, 1.984, 23.937], [0.27, 3.424, 22.411], [1.933, 2.624, 19.592], [1.937, 5.922, 19.953], [2.017, 4.835, 21.928], [7.264, 3.998, 20.22], [3.771, 8.674, 22.408], [2.02, 2.309, 22.119], [5.519, 7.561, 22.125], [2.016, 10.084, 21.924], [1.649, 7.992, 16.82], [9.126, 7.935, 19.348], [0.267, 10.043, 23.876], [0.27, 7.236, 23.937], [2.234, 7.633, 18.801], [3.901, 9.054, 20.25], [0.27, 8.673, 22.407], [1.699, 9.954, 17.701], [7.269, 3.429, 22.414], [9.033, 0.606, 20.022], [7.27, 7.237, 23.939], [3.77, 3.425, 22.41], [0.243, 8.804, 20.352], [9.136, 4.499, 19.538], [0.271, 1.984, 23.936], [9.018, 6.09, 23.514], [5.521, 2.311, 22.125], [9.029, 9.876, 18.553], [6.426, 4.804, 16.004], [5.52, 6.089, 23.515], [9.019, 2.313, 22.123], [0.268, 4.794, 23.882], [7.759, 3.677, 14.88], [5.464, 1.359, 16.9], [3.708, 3.457, 20.374], [2.019, 7.558, 22.121], [0.279, 3.551, 20.374], [7.268, 8.678, 22.411], [5.392, 10.098, 18.159], [7.122, 0.966, 20.335], [5.208, 5.473, 14.684], [7.359, 10.144, 12.54], [3.961, 9.463, 14.766], [4.053, 3.162, 13.974], [0.803, 0.906, 15.684], [10.223, 7.72, 17.472], [3.416, 0.807, 11.558], [9.439, 1.965, 16.881], [7.306, 1.918, 11.44], [0.398, 10.243, 13.784], [10.182, 4.46, 14.767], [3.725, 8.023, 16.658], [0.037, 8.559, 12.542], [5.632, 6.983, 13.946], [1.433, 2.126, 17.697], [4.741, 7.703, 18.609], [7.788, 6.283, 15.768], [2.334, 4.324, 14.423], [7.455, 10.201, 14.619], [0.98, 6.312, 15.734], [8.998, 2.305, 18.887]]}, "structure_after_r2SCAN": {"cell_angstrom": [10.5, 10.5, 29.0], "elements": "O Si O O O O O O O O O O O Si Si Si O O Si Si O O O O Si Si O Si Si O Si O Si O O O O Si O Si Si O O O Si O O O O O Si O O O O O O O Si O Si O Si O O Si Si Si Si O O O Hf O O Hf Hf O O O O O O O O O O O O Hf O O O Hf O Hf O O O O O O Hf O Hf O O Hf Hf Hf O O Hf O O O Hf Hf O O O O Hf O Hf Hf O Hf O Hf O Hf O O Hf Hf O O O Hf O O O Hf O O O O Ce Ce O O Al Ce O Ce O O O Al O Ce O O Ce O O", "tags": "01100111000100001100110111110001100100111000001010010110000111100011001111121122222111212221111211212221112211212222112211212122112221122211121211111111111111111111111", "positions_angstrom": [[9.02, 7.674, 5.942], [6.698, 7.339, 11.282], [0.928, 0.59, 19.939], [6.569, 7.898, 8.552], [5.704, 0.952, 7.594], [3.745, 0.543, 16.299], [5.546, 8.511, 11.406], [2.701, 1.198, 10.087], [7.184, 9.766, 6.004], [5.627, 4.313, 5.376], [6.888, 3.154, 7.261], [9.407, 6.049, 11.938], [9.786, 10.264, 5.902], [10.114, 6.482, 6.28], [3.222, 9.884, 6.222], [6.782, 3.162, 5.633], [6.994, 6.796, 12.742], [9.503, 3.475, 12.438], [4.653, 4.762, 6.642], [9.652, 3.538, 5.917], [5.881, 6.247, 10.352], [5.184, 0.618, 11.518], [3.261, 10.345, 7.774], [5.79, 2.871, 9.623], [4.009, 8.135, 11.79], [1.978, 7.792, 9.632], [1.743, 9.385, 9.533], [1.314, 5.23, 14.314], [9.175, 4.836, 8.539], [6.327, 1.685, 5.142], [5.993, 0.391, 6.07], [7.157, 10.27, 9.888], [2.232, 0.58, 16.842], [0.166, 2.249, 5.775], [3.303, 5.57, 6.217], [2.895, 1.402, 13.082], [5.41, 5.811, 7.608], [2.508, 6.942, 6.634], [7.74, 0.69, 16.37], [6.411, 3.125, 11.111], [7.672, 8.893, 9.226], [2.224, 7.022, 8.227], [3.272, 8.268, 6.142], [9.987, 6.098, 7.872], [8.67, 9.215, 6.433], [1.891, 0.118, 5.601], [8.026, 7.952, 10.538], [4.352, 3.371, 7.478], [5.203, 3.351, 12.172], [10.084, 5.055, 5.47], [0.534, 0.724, 6.304], [9.743, 4.343, 9.964], [1.067, 7.062, 5.923], [1.228, 6.15, 12.994], [3.194, 9.465, 12.288], [8.748, 9.251, 8.054], [8.274, 3.358, 5.061], [9.363, 3.619, 7.5], [5.638, 2.512, 8.067], [7.421, 4.383, 11.254], [6.758, 0.353, 11.364], [3.297, 7.464, 10.537], [9.009, 4.587, 11.386], [4.597, 10.316, 5.502], [0.81, 0.624, 7.934], [6.348, 6.304, 8.808], [0.229, 6.987, 11.984], [9.442, 3.202, 14.009], [2.168, 0.381, 8.824], [7.698, 5.417, 8.803], [5.711, 0.064, 14.821], [0.778, 7.089, 10.467], [9.718, 5.693, 16.617], [9.953, 1.698, 14.232], [4.463, 5.783, 19.768], [2.294, 0.471, 23.44], [2.203, 9.506, 19.746], [4.173, 7.251, 13.164], [4.043, 6.87, 23.871], [4.043, 9.677, 23.812], [7.542, 9.678, 23.82], [7.545, 1.62, 23.87], [4.044, 4.427, 23.817], [7.594, 7.968, 20.191], [5.697, 1.983, 18.577], [5.976, 4.901, 17.758], [9.284, 4.474, 21.864], [2.344, 4.217, 18.724], [9.292, 7.195, 22.056], [9.293, 0.473, 23.442], [5.792, 9.722, 21.858], [8.658, 5.806, 18.442], [6.018, 7.965, 14.96], [5.557, 0.125, 19.873], [10.703, 5.796, 19.88], [2.294, 5.722, 23.444], [9.91, 3.863, 17.378], [2.006, 8.818, 15.038], [9.282, 9.722, 21.858], [3.52, 0.63, 19.677], [7.541, 4.429, 23.825], [5.792, 4.473, 21.863], [5.795, 0.472, 23.443], [5.534, 2.718, 15.784], [5.671, 3.934, 19.509], [9.676, 9.549, 14.99], [4.043, 1.618, 23.87], [0.544, 3.058, 22.344], [2.229, 2.298, 19.577], [2.193, 5.628, 19.934], [2.291, 4.469, 21.861], [7.549, 3.617, 20.137], [4.045, 8.307, 22.341], [2.294, 1.943, 22.052], [5.794, 7.194, 22.058], [2.291, 9.718, 21.857], [1.823, 7.749, 16.822], [9.372, 7.548, 19.355], [0.541, 9.677, 23.809], [0.544, 6.87, 23.87], [2.503, 7.324, 18.755], [4.199, 8.697, 20.171], [0.544, 8.306, 22.34], [1.952, 9.685, 17.668], [7.544, 3.063, 22.347], [9.306, 0.3, 19.958], [7.545, 6.871, 23.872], [4.044, 3.058, 22.344], [0.544, 8.418, 20.294], [9.42, 4.111, 19.445], [0.545, 1.618, 23.869], [9.292, 5.724, 23.447], [5.796, 1.945, 22.058], [9.246, 9.476, 18.595], [6.685, 4.455, 15.923], [5.794, 5.723, 23.448], [9.294, 1.946, 22.056], [0.542, 4.428, 23.815], [8.166, 3.295, 15.005], [5.783, 0.989, 16.822], [4.027, 3.095, 20.312], [2.293, 7.192, 22.054], [0.522, 3.159, 20.305], [7.543, 8.312, 22.344], [5.679, 9.744, 18.078], [7.394, 0.634, 20.287], [5.435, 5.071, 14.575], [7.509, 10.065, 12.581], [4.14, 9.1, 14.817], [4.181, 2.919, 13.95], [1.141, 0.7, 15.672], [10.424, 7.407, 17.45], [3.477, 0.637, 11.586], [9.682, 1.646, 16.681], [7.37, 1.864, 11.446], [0.721, 10.195, 13.726], [10.415, 4.397, 14.65], [3.894, 7.71, 16.607], [0.063, 8.482, 12.59], [5.701, 6.614, 13.853], [1.804, 1.862, 17.685], [5.003, 7.377, 18.56], [8.029, 5.945, 15.715], [2.556, 4.237, 14.268], [7.644, 9.515, 14.608], [1.244, 6.116, 15.694], [9.254, 1.925, 18.706]]}, "run_times": ["melt and quench of 2 cells with the learned potential PET-MAD, 64 runs (167 atoms): 2,063 to 5,557 s each on 4 vCPUs (AMD EPYC, Intel Xeon).", "r²SCAN relaxation, 128 runs (167 atoms): 404 to 10,695 s each on 16 vCPUs (AMD EPYC, Intel Xeon).", "HSE06 single point, 3 runs (167 atoms): 471 to 1,102 s each on 16 vCPUs (AMD EPYC, Intel Xeon)."]}